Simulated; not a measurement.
{"formula": "Ba3PaRu2O9", "space_group": "P-3m1", "property": "band gap", "method": {"name": "HSE06, without phonons or spin–orbit coupling", "program": "dft", "known_error": "In our one test on a magnet of a 4d or 5d metal HSE06's gap was about 2 eV wider than the measured one, and in 44 magnetic insulators of 3d metals it missed by 0.7 eV on average."}, "notes": ["The least direct gap is taken within one spin.", "Spin–orbit coupling, which is left out, may narrow this gap, as it does those of UO₃'s forms by 0.4 to 1.0 eV (Wei et al., 2025).", "Without it, HSE06's gaps for four of those are 0.3 to 1.3 eV wider than the measured ones.", "HSE06's band edges were sought on its k-mesh, at points where the ground state's bands lie at or near their edges, and where its own levels pointed to a narrower gap. So a place that symmetry doesn't fix is usually taken from those bands, and is only rough.", "HSE06 with spin–orbit coupling isn't set up here for magnets.", "Coordinates of k are in the reciprocal axes of the conventional cell.", "The remaining notes are on the crystal's structure and ground state.", "Few compounds of Pa have been made, so a missing competing phase is likelier than usual.", "Without a U, r²SCAN can turn an insulating oxide or halide with moments into a metal.", "The magnetic orders were compared without spin–orbit coupling, which is strong on Ru, and can change which is lowest.", "r²SCAN can give a metal moments that are too large, or that the real one lacks, and can choose the wrong order."], "caution": "Some of these results are doubtful; see the notes after them.", "values": {"band_gap_eV": 0.82, "gap_type": "indirect", "valence_top_at": "L", "conduction_bottom_at": "K", "least_direct_gap_eV": 0.91, "least_direct_gap_at": "near k = (0, 0.46, 0.34)", "band_gap_with_spin_orbit_eV": null}, "structure": {"cell": {"a": 5.833, "c": 7.244}, "sites": [["Ba", "1a", 0, 0, 0], ["Ba", "2d", "1/3", "2/3", 0.3075], ["Pa", "1b", 0, 0, 0.5], ["Ru", "2d", "1/3", "2/3", 0.8446], ["O", "3e", 0.5, 0, 0], ["O", "6i", 0.1723, 0.8277, 0.6763]], "relaxed_in": "r²SCAN", "starting_structure": "a calculated one from the Alexandria database"}, "ground_state": {"method": "r²SCAN", "program": "dft", "energy_above_hull_meV_per_atom": 21, "band_gap_eV": 0.0, "band_gap_with_spin_orbit_eV": 0.0, "magnetic_order": "ferromagnetic"}, "notes_on_the_results": {"notes": ["Both edges belong to the minority spin.", "HSE06's state is the lower of two that were found with the d or f orbitals filled differently, by 17 meV per atom.", "HSE06 can hold up moments and open a false gap in a compound of a 4d or 5d metal that is really a metal, as many ruthenates and molybdates are.", "The structure was relaxed as a metal's, since r²SCAN leaves it no gap.", "The remaining notes are on the crystal's structure and ground state.", "The Ru ions lie on a symmetry axis and, by a rough count from the net moment, may have their d level partly filled, and no run started from a Jahn–Teller distortion that alternates from ion to ion. So r²SCAN could have missed a gap that needs such a distortion, or an order of the orbitals or charges."]}, "run_times": {"this_property": ["HSE06 single point with band energies, 4 runs (15 atoms, 100 k-points, spin-polarised): from 5.1 min (bands at 7 k-points) to 20 min (bands at 20 k-points) on 16 vCPUs (Intel Xeon), summing to 52 min.", "PBEsol+U single point, 5 runs (15 atoms, 18 k-points, spin-polarised): 7 to 47 s each on 4 vCPUs (AMD EPYC), summing to 1.9 min.", "PBEsol+U search for the lowest filling of the orbitals (15 atoms, 18 k-points, spin-polarised, light settings): 1.7 min on 4 vCPUs (AMD EPYC).", "Together these used 14 vCPU-hours."]}}